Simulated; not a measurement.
{"formula": "RbIn2Sn2Br7", "space_group": "Imm2", "property": "relaxed structure and formation energy", "method": {"name": "r²SCAN+rVV10", "program": "dft"}, "notes": ["A learned potential took the relaxation's first steps, and DFT finished it. No distortion of lower symmetry was looked for, except any that an order of spins or orbitals brings, so the crystal may be unstable against one.", "The values with spin–orbit coupling rest on a further run, with no atom moved. All the others leave it out.", "The hull is built from a list of measured and predicted phases of these elements, in the same method. Most of those were relaxed by a learned potential and then loosely by DFT, which in a few left the potential's cell as it was.", "A label such as Br1 counts that element's sites, in the structure's order.", "The formation energy is relative to bcc Rb, fcc In, grey Sn and solid Br₂.", "Our list of phases has no other structure of this formula, so none was compared.", "The gap of a halide in r²SCAN+rVV10 is typically 25 to 35% too narrow, by our tests.", "With spin–orbit coupling a gap in r²SCAN+rVV10 is usually too narrow, so it needn't be nearer the real one than the gap without."], "structure": {"cell": {"a": 5.79, "b": 23.911, "c": 6.365}, "sites": [["Rb", "2a", 0, 0, 0], ["In", "4d", 0, 0.2894, 0.4435], ["Sn", "4d", 0, 0.3844, 0.0542], ["Br", "2b", 0, 0.5, 0.1606], ["Br", "4d", 0, 0.1149, 0.5809], ["Br", "4d", 0, 0.2624, 0.9008], ["Br", "4d", 0, 0.4132, 0.6438]], "relaxed_in": "r²SCAN+rVV10", "before_relaxation": {"source": "a calculated one from the Alexandria database", "space_group": "Imm2", "cell": {"a": 5.822, "b": 25.034, "c": 6.575}, "sites": [["Rb", "2a", 0, 0, 0], ["In", "4d", 0, 0.2904, 0.4726], ["Sn", "4d", 0, 0.3872, 0.0666], ["Br", "2b", 0, 0.5, 0.1735], ["Br", "4d", 0, 0.1139, 0.6271], ["Br", "4d", 0, 0.2675, 0.9324], ["Br", "4d", 0, 0.4128, 0.6638]]}}, "values": {"formation_energy_eV_per_atom": -0.946, "energy_above_hull_meV_per_atom": 78, "cohesive_energy_eV_per_atom": 2.9, "band_gap_eV": 1.63, "gap_is_direct": true, "least_direct_gap_eV": 1.63, "density_g_per_cm3": 4.19, "volume_Å3_per_atom": 36.71, "magnetic_order": "none", "formation_energy_with_spin_orbit_eV_per_atom": -0.937, "band_gap_with_spin_orbit_eV": 1.46, "least_direct_gap_with_spin_orbit_eV": 1.46, "dimensions_of_bonding": 3, "is_polar": true, "nearest_neighbours_Å": {"Sn–Br": 2.7, "In–Br": 2.98, "Rb–Br": 3.61}, "neighbours": {"Rb": "8 Br (2 at 3.61, 4 at 3.68 and 2 at 3.83 Å)", "In": "5 Br at 2.98 to 3.51 Å and 1 Sn at 3.36 Å", "Sn": "5 Br at 2.70 to 3.08 Å and 1 In at 3.36 Å", "Br1": "2 Sn at 2.85 Å (152° apart) and 2 Rb at 3.61 Å", "Br2": "2 Sn at 2.90 Å (173° apart) and 1 Rb at 3.83 Å", "Br3": "4 In (1 at 2.98, 2 at 3.16 and 1 at 3.51 Å) and 1 Sn at 3.08 Å", "Br4": "1 Sn at 2.70 Å, 1 In at 3.22 Å (Sn–Br–In 99°) and 2 Rb at 3.68 Å"}, "lowest_mixture_of_other_formulas": [{"formula": "InBr3", "space_group": "C2/m", "share_of_atoms": 0.4, "formation_energy_eV_per_atom": -1.007, "structure_is_from": "the Materials Project"}, {"formula": "RbInBr3", "space_group": "P-3", "share_of_atoms": 0.333, "formation_energy_eV_per_atom": -1.4, "structure_is_by_analogy": true}, {"formula": "RbSn2Br5", "space_group": "I4/mcm", "share_of_atoms": 0.133, "formation_energy_eV_per_atom": -1.161, "structure_is_from": "the Materials Project"}, {"formula": "Sn", "share_of_atoms": 0.133}], "energy_above_that_mixture_meV_per_atom": 78}, "notes_on_the_results": {"notes": ["Through its 5 Br, In shares edges with 4 In and 1 Sn, and corners with 4 In (In–Br–In 133 to 157°) and 3 Sn. Through its 5 Br, Sn shares an edge with 1 In, and corners with 3 In and 3 Sn (Sn–Br–Sn 152 to 173°). That count leaves out Rb.", "No moments survive from a start with parallel spins.", "The band gap is direct, at the zone-boundary point k = (0.5, 0.5, 0.5). The valence bands are as high at the zone-boundary point k = (0.5, 0, 0.5), to within 0.01 eV. Here k is in the reciprocal axes of the conventional cell."], "on_the_method": {"known_error": "On compounds with a large volume per atom in our tests, it missed measured formation enthalpies by 0.06 eV per atom and volumes by 1.7% on average. Its competing phases and elements may have used any of our builds. Put on one zero, their energies agreed within 0.13 meV per atom in nine of ten, but about one magnetic run in fifty ended in another state."}}, "run_times": {"relaxation_and_ground_state": ["The learned potential PET-MAD, first guess at the structure, which DFT may not use (12 atoms): 14 s on 4 vCPUs (AMD EPYC).", "r²SCAN+rVV10 single point, 2 runs (12 atoms): 10 s (15 k-points) and 36 s (25 k-points, spin-polarised) on 4 vCPUs (Intel Xeon).", "r²SCAN+rVV10 relaxation, 2 runs (12 atoms): 17 s (100 k-points, 5 steps) and 31 s (25 k-points, 10 steps) on 16 vCPUs (Intel Xeon).", "r²SCAN+rVV10 single point with band energies, 2 runs (12 atoms, 25 k-points): 8 s (bands at 26 k-points) and 17 s (bands at 60 k-points) on 16 vCPUs (Intel Xeon).", "r²SCAN+rVV10+SOC single point with band energies, 2 runs (12 atoms, 15 k-points): 21 s (bands at 10 k-points) and 31 s (with a search for the band edges over many further k-points) on 16 vCPUs (Intel Xeon).", "Together these used 37 vCPU-minutes."]}}